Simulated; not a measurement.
{"formula": "HfTaMn4", "space_group": "P-6m2", "property": "relaxed structure and formation energy", "method": {"name": "r²SCAN", "program": "dft", "known_error": "On magnetic metals in our tests, it missed measured formation enthalpies by 0.08 eV per atom and volumes by 2% on average. Its competing phases and elements may have used any of our builds. Put on one zero, their energies agreed within 0.13 meV per atom in nine of ten, but about one magnetic run in fifty ended in another state."}, "notes": ["A learned potential took the relaxation's first steps, and DFT finished it. No distortion of lower symmetry was looked for, except any that an order of spins or orbitals brings, so the crystal may be unstable against one.", "The values with spin–orbit coupling rest on a further run, with no atom moved and the spins started along c. All the others leave it out.", "The hull is built from a list of measured and predicted phases of these elements, in the same method. Most of those were relaxed by a learned potential and then loosely by DFT, which in a few left the potential's cell as it was.", "In our tests the cohesive energies of 22 transition metals missed by 0.4 eV per atom on average, and a compound carries its elements' errors in proportion.", "The states at the Fermi level are averaged over about 0.1 eV.", "A label such as Mn1 counts that element's sites, in the structure's order.", "The formation energy is relative to hcp Hf, bcc Ta and antiferromagnetic δ-Mn (lower in r²SCAN than its usual form).", "A non-collinear magnetic order, of which none was calculated, may be lower.", "r²SCAN can give a metal moments that are too large, or that the real one lacks, and can choose the wrong order."], "caution": "Some of these results are doubtful; see the notes after them.", "values": {"formation_energy_eV_per_atom": -0.138, "energy_above_hull_meV_per_atom": 2, "cohesive_energy_eV_per_atom": 4.68, "band_gap_eV": 0.0, "states_at_fermi_level_per_eV_per_atom": 0.5, "unenhanced_sommerfeld_coefficient_mJ_per_K2_per_mol_of_atoms": 1.17, "density_g_per_cm3": 10.68, "volume_Å3_per_atom": 15.0, "magnetic_order": "antiferromagnetic", "kind_of_order_is_decided_in_this_method": true, "net_moment_μB_per_formula_unit": 0.0, "formation_energy_with_spin_orbit_eV_per_atom": -0.141, "band_gap_with_spin_orbit_eV": 0.0, "states_at_fermi_level_with_spin_orbit_per_eV_per_atom": 0.51, "dimensions_of_bonding": 3, "is_polar": false, "nearest_neighbours_Å": {"Mn–Mn": 2.45, "Ta–Ta": 2.84, "Hf–Mn": 2.92}, "neighbours": {"Hf": "12 Mn (3 at 2.92, 6 at 2.95 and 3 at 2.97 Å), 1 Hf at 3.02 Å and 3 Ta at 3.13 Å", "Ta": "1 Ta at 2.84 Å, 12 Mn (6 at 2.90 and 6 at 2.99 Å) and 3 Hf at 3.13 Å", "Mn1": "6 Mn (3 at 2.51 and 3 at 2.53 Å), 3 Hf at 2.97 Å and 3 Ta at 2.99 Å [icosahedron]", "Mn2": "6 Mn (2 at 2.45, 2 at 2.53 and 2 at 2.61 Å), 4 Hf at 2.95 Å and 2 Ta at 2.99 Å [icosahedron]", "Mn3": "6 Mn (2 at 2.48, 2 at 2.51 and 2 at 2.59 Å), 4 Ta at 2.90 Å and 2 Hf at 2.92 Å [icosahedron]"}, "lowest_mixture_of_other_formulas": [{"formula": "HfMn2", "space_group": "P6_3/mmc", "share_of_atoms": 0.5, "formation_energy_eV_per_atom": -0.192, "structure_is_from": "the Materials Project"}, {"formula": "TaMn", "space_group": "Pm-3m", "share_of_atoms": 0.333, "formation_energy_eV_per_atom": -0.131, "structure_is_by_analogy": true}, {"formula": "Mn", "share_of_atoms": 0.167}], "energy_above_that_mixture_meV_per_atom": 2}, "structure": {"cell": {"a": 5.065, "c": 8.105}, "sites": [["Hf", "2g", 0, 0, 0.1862], ["Ta", "2h", "1/3", "2/3", 0.3251], ["Mn", "2i", "2/3", "1/3", 0.2508], ["Mn", "3j", 0.4948, 0.5052, 0], ["Mn", "3k", 0.8369, 0.1631, 0.5]], "relaxed_in": "r²SCAN", "before_relaxation": {"source": "a calculated one, made by putting other elements into a structure from the Materials Project or the Crystallography Open Database and relaxing it with the learned potential PET-OMat", "space_group": "P-6m2", "cell": {"a": 4.843, "c": 7.999}, "sites": [["Hf", "2g", 0, 0, 0.1882], ["Ta", "2h", "1/3", "2/3", 0.3164], ["Mn", "2i", "2/3", "1/3", 0.2514], ["Mn", "3j", 0.4947, 0.5053, 0], ["Mn", "3k", 0.8377, 0.1623, 0.5]]}}, "notes_on_the_results": {"notes": ["Another structure of this formula, one built by analogy with a form of HfTaFe₄, in space group P-3m1, lies 5 meV per atom above the crystal, which counts as a tie, and has nearly the same volume.", "In its magnetic order, a distortion strains the crystal by up to 1.2% and shifts atoms by up to 0.06 Å, which is averaged out in the structure that is given."]}, "run_times": {"relaxation_and_ground_state": ["r²SCAN single point, 2 runs (12 atoms, spin-polarised): 92 s (75 k-points) and 1.7 min (245 k-points, light settings) on 4 vCPUs (Intel Xeon).", "r²SCAN relaxation, with its SCF unconverged (12 atoms, 320 k-points, spin-polarised, 2 steps): 8.6 min on 4 vCPUs (AMD EPYC).", "r²SCAN relaxation (12 atoms, 320 k-points, spin-polarised, 13 steps): 19 min on 16 vCPUs (Intel Xeon).", "r²SCAN single point, 42 runs: from 13 s (12 atoms, 245 k-points, light settings) to 6.0 min (24 atoms, 240 k-points, spin-polarised) on 4 vCPUs, summing to 55 min.", "r²SCAN single point (12 atoms, 700 k-points, spin-polarised): 51 s on 16 vCPUs (Intel Xeon).", "r²SCAN single point (24 atoms, 240 k-points, spin-polarised): 6 s on one H100 GPU.", "r²SCAN relaxation, 2 runs (spin-polarised): 2.4 min (12 atoms, 320 k-points, 8 steps) and 2.5 min (24 atoms, 120 k-points, 6 steps) on 4 vCPUs (AMD EPYC).", "r²SCAN relaxation, 3 runs (spin-polarised): from 38 s to 98 s (both of those: 12 atoms, 320 k-points, 8 steps) on 16 vCPUs, summing to 3.2 min.", "r²SCAN single point with band energies (24 atoms, 240 k-points, bands at 137 k-points, spin-polarised): 3.5 min on 16 vCPUs (AMD EPYC).", "r²SCAN single point with density of states (24 atoms, 54 k-points, 432-point k-mesh for the density of states, spin-polarised): 3.8 min on 4 vCPUs (Intel Xeon 6975P-C).", "r²SCAN+SOC single point with density of states (24 atoms, 54 k-points, 432-point k-mesh for the density of states): 3.7 min on 16 vCPUs (AMD EPYC).", "Together these used 13 vCPU-hours and 6 s of an H100."]}}